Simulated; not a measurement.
{"property": "core-level binding energies and their shifts (XPS)", "surface": "bare NiSi(010), in the setting Pnma, whose b is the shortest axis", "species": "Si2H6 (disilane), after a reaction on the surface. It is split into H4Si2 (bonded to the surface's Ni) and 2 × H (bonded to the surface's Si). Within the adsorbate 2 Si–H bonds opened.", "structure_from": "r²SCAN+rVV10 in our DFT code relaxed it, after a search with a learned potential. That search was for the whole adsorbate and met this product on the way, so other products may lie lower, and the barrier to it wasn't calculated. In that functional it lies at -2.77 eV from the clean slab and the free adsorbate.", "series": ["Core levels of the products of the adsorption of Si2H6 on bare silicides and aluminides, changing the compound"], "slab": "The slab was cut from the bulk crystal, with 5 atomic layers. The lowest 2 are held at the bulk's places. Here its cell has 40 Ni, 42 Si and 6 H in all, on 1.13 nm², which makes 0.89 of the added species per nm². This five-layer slab takes a (1×2) distortion of up to 0.5 Å, which is calculated and not a measured one, and an adsorbate can change it. The clean face is metastable, as a rearranged form of a slab of 80 atoms lies about 0.1 eV lower in r²SCAN+rVV10.", "definition": "A binding energy is the energy that takes one electron out of that atom's core shell, with the other electrons relaxed and the nuclei held, as in the main line of an X-ray photoelectron spectrum (XPS). It counts from the Fermi level. For a shift from a gas, the clean face's work function is added. A shift is this line less the other, so that a positive one is a higher binding energy. Its initial-state part is the change in the depth of the shell's Kohn–Sham level without a hole, and its final-state part is the rest, which is negative where the hole is better screened. Satellites, multiplets and vibrations are left out.", "method": "Plane-wave PAW DFT in VASP 6.6.1, in r²SCAN, RPBE and PBEsol, all on that one structure, with a cutoff of 450 eV, real-space projectors, Gaussian smearing of 0.15 eV, a shifted 3×3 mesh, and the Coulomb kernel cut off across the vacuum. The PAW files are Ni, Si_GW and H. Each energy is the difference of two self-consistent total energies, with and without the hole (ΔSCF). The hole is spherical and has no spin, and the rest of the core is frozen. The runs have no spin. The electron goes to the Fermi level. Our own classical correction, for a charge and its mirror image with the calculated dipole, takes out the repulsion of the hole's periodic images. Charges are Bader's, from critic2, and count the hole's own. They're only a rough guide to a shift, since a hole makes its atom's basin swell, and the border between two atoms of one element moves easily. So a species' gain of Bader electrons overstates what the hole draws from the slab, most of all where its atom is bonded to the surface. A bond here is a distance within about 0.4 Å of the sum of two covalent radii. For H that is 0.3 Å, so a line's fragment may be named without an H that bridges to the surface.", "scale": "The calculation gives only differences, so each functional is made to match one measured line of each element, which no shift depends on: Si 2p3/2 at 107.1 eV in SiH4 gas (our estimate from the 107.3 eV that Ozaki et al., 2016 give for Si 2p, which we take for the doublet's centre); Ni 2p3/2 at 852.8 eV from the Fermi level in NiAl (as given by Hsu et al., 1988).", "known_errors": "Our lab check was on faces of metals, clean and with atoms or small molecules. r²SCAN missed 19 measured shifts of the substrate's own top atoms by 0.07 eV on average, or 20% of their mean size (RPBE by 0.06 eV and PBEsol by 0.06 eV), and by 0.1 at most, and had the right sign in 15 of the 15 of 0.2 eV or more. It missed 34 binding energies by 0.20 eV on average, or 0.05% (RPBE by 0.26 eV and PBEsol by 0.27 eV), and by 0.7 at most. In a change of those from one species or surface to another it missed by 0.29 eV, or 23% of the changes' mean size. That met our own marks. It had no case like this one, with such a species on this sort of substrate, so these values' errors may be larger. The scale of Ni is set in a metallic crystal, and carries over to other materials less well. On such scales r²SCAN's binding energies of gases were off from measurements by -0.1 to +0.1 eV for Sn, -1.2 to -0.3 eV for Ti, -1.1 to -0.3 eV for Cr, +0.3 to +0.4 eV for Fe and +0.2 to +0.9 eV for Co (at most 0.3%), and no other element was tested. A distance between such a line and another element's has that error too, and shifts between like compounds should be surer. On the molecules by which we chose the PAW files, r²SCAN's shifts differed on average from those of all-electron PySCF, whose whole core relaxes, by 0.18 eV for Si (7%; 6 molecules; 0.11 eV in the final-state part alone) and 0.08 eV for Ni (8%; 3 molecules; 0.23 eV in the final-state part alone). In tests on Al, Cu or Ru, a line moved by 0.02 eV on average and 0.07 at most with the holes twice as far apart, at the same coverage (6 holes, in PBEsol); by 0.01 eV on average and 0.02 at most with a finer k-mesh (6 holes, in PBEsol); by 0.04 eV on average and 0.14 at most with a cutoff of 600 eV and exact projectors (6 holes, in r²SCAN). At the top of a tall species the holes' distance moved one by 0.11 eV. No thicker slab of a metal was tested. No shift of a surface species from a free molecule was checked against measurements, and such a one also has the error of the face's vacuum level. The lines are for this coverage, and include the field of the species in the other cells. In three PBEsol tests outside metals, a quarter of the coverage moved a line by 0.14 to 0.37 eV, or 14 to 27% of the species' change to the vacuum level. A line also depends on its structure: bonds 0.02 Å shorter moved one molecule's Hf 4f by 0.22 eV.", "substrate": {"about": "Its own lines are of a hole in a supercell of 96 atoms of the bulk crystal, at the slab's calculated lattice. The scales' crystals have lattices of their own, so even a pure metal's line can differ a little from the one that sets its scale.", "binding_energy_eV": {"Ni 2p3/2": {"r²SCAN": 853.74, "RPBE": 853.68, "PBEsol": 853.66}, "Si 2p3/2": {"r²SCAN": 99.57, "RPBE": 99.68, "PBEsol": 99.77}}, "clean_face's_work_function_eV": {"r²SCAN": 4.72, "RPBE": 4.54, "PBEsol": 4.73}, "work_function_with_the_species_in_r²SCAN_eV": 4.81}, "lines": [{"line": "Si 2p3/2", "atom": "Si1", "which_is": "Si in SiH2, bonded to 2 H, and to 2 Ni of the surface", "atoms_like_it_with_itself": 2, "bond_lengths_ang": {"H": [1.49, 1.49], "surface Ni": [2.26, 2.34]}, "height_over_the_clean_face's_outermost_heavy_atom_ang": 2.0, "binding_energy_eV": {"r²SCAN": 99.16, "RPBE": 99.24, "PBEsol": 99.3}, "shifts": [{"from": "the substrate's own line", "eV": {"r²SCAN": -0.41, "RPBE": -0.44, "PBEsol": -0.46}, "initial-state_part_in_r²SCAN_eV": -0.66, "final-state_part_in_r²SCAN_eV": 0.25}, {"from": "free Si2H6's Si bonded to 3 H and Si", "eV": {"r²SCAN": -2.7, "RPBE": -2.8, "PBEsol": -2.59}, "initial-state_part_in_r²SCAN_eV": 0.57, "final-state_part_in_r²SCAN_eV": -3.27}], "in_r²SCAN": {"bader_charge_without_and_with_the_hole_e": [1.5, 0.51], "species'_gain_of_bader_electrons_with_the_hole": 1.21, "correction_for_the_hole's_images_already_included_eV": -0.01}}, {"line": "Ni 2p3/2", "atom": "Ni2", "which_is": "surface Ni bonded to 4 Si, and to 2 Si of the species", "atoms_like_it_with_itself": 1, "bond_lengths_ang": {"Si": [2.26, 2.32, 2.41, 2.43], "species Si": [2.26, 2.27]}, "height_over_the_clean_face's_outermost_heavy_atom_ang": 0.2, "binding_energy_eV": {"r²SCAN": 853.64, "RPBE": 853.58, "PBEsol": 853.56}, "shifts": [{"from": "the substrate's own line", "eV": {"r²SCAN": -0.1, "RPBE": -0.1, "PBEsol": -0.11}, "initial-state_part_in_r²SCAN_eV": -0.11, "final-state_part_in_r²SCAN_eV": 0.01}], "in_r²SCAN": {"bader_charge_without_and_with_the_hole_e": [-0.64, -0.21], "correction_for_the_hole's_images_already_included_eV": 0.0}}, {"line": "Si 2p3/2", "atom": "Si3", "which_is": "surface Si bonded to H, 4 Ni and Si", "atoms_like_it_with_itself": 2, "bond_lengths_ang": {"H": [1.49], "Ni": [2.28, 2.35, 2.42, 2.44], "Si": [2.55]}, "height_over_the_clean_face's_outermost_heavy_atom_ang": 0.1, "binding_energy_eV": {"r²SCAN": 99.19, "RPBE": 99.29, "PBEsol": 99.38}, "shifts": [{"from": "the substrate's own line", "eV": {"r²SCAN": -0.38, "RPBE": -0.39, "PBEsol": -0.38}, "initial-state_part_in_r²SCAN_eV": -0.46, "final-state_part_in_r²SCAN_eV": 0.08}], "in_r²SCAN": {"bader_charge_without_and_with_the_hole_e": [0.91, 0.0], "range_of_the_like_atoms'_initial-state_shifts_from_this_one_eV": [0.0, 0.25], "correction_for_the_hole's_images_already_included_eV": 0.0}}, {"line": "Ni 2p3/2", "atom": "Ni4", "which_is": "surface Ni bonded to 5 Si, and to Si of the species", "atoms_like_it_with_itself": 1, "bond_lengths_ang": {"Si": [2.31, 2.33, 2.44, 2.51, 2.56], "species Si": [2.34]}, "height_over_the_clean_face's_outermost_heavy_atom_ang": 0.0, "binding_energy_eV": {"r²SCAN": 853.33, "RPBE": 853.27, "PBEsol": 853.26}, "shifts": [{"from": "the substrate's own line", "eV": {"r²SCAN": -0.41, "RPBE": -0.4, "PBEsol": -0.4}, "initial-state_part_in_r²SCAN_eV": -0.32, "final-state_part_in_r²SCAN_eV": -0.09}], "in_r²SCAN": {"bader_charge_without_and_with_the_hole_e": [-0.39, -0.04], "correction_for_the_hole's_images_already_included_eV": 0.0}}, {"line": "Ni 2p3/2", "atom": "Ni5", "which_is": "surface Ni bonded to 4 Si, and to Si of the species", "atoms_like_it_with_itself": 1, "bond_lengths_ang": {"Si": [2.31, 2.34, 2.35, 2.44], "species Si": [2.34]}, "height_over_the_clean_face's_outermost_heavy_atom_ang": 0.0, "binding_energy_eV": {"r²SCAN": 853.35, "RPBE": 853.29, "PBEsol": 853.28}, "shifts": [{"from": "the substrate's own line", "eV": {"r²SCAN": -0.39, "RPBE": -0.38, "PBEsol": -0.39}, "initial-state_part_in_r²SCAN_eV": -0.3, "final-state_part_in_r²SCAN_eV": -0.09}], "in_r²SCAN": {"bader_charge_without_and_with_the_hole_e": [-0.43, -0.07], "correction_for_the_hole's_images_already_included_eV": 0.0}}], "agreement_of_the_functionals": {"shifts_whose_sign_they_agree_on": 5, "shifts_whose_sign_they_disagree_on": 0, "other_shifts_within_0.1_eV_of_zero_in_one_or_more": 1, "their_mean_span": "0.05 eV, or 7% of the shifts' mean size"}, "clean_face's_top_atoms'_binding_energies_in_r²SCAN_eV": ["Si bonded to 4 Ni and Si, 0.0 Å deep: 98.99", "Ni bonded to 4 Si, 0.0 Å deep: 852.90", "Si bonded to 5 Ni, 0.0 Å deep: 99.49", "Ni bonded to 5 Si, 0.1 Å deep: 852.82", "Ni bonded to 6 Si, 1.4 Å deep: 853.49", "Si bonded to 6 Ni and Si, 1.7 Å deep: 99.35", "Ni bonded to 6 Si, 2.0 Å deep: 853.55"], "structure": {"about": "In Å, with z along the outward normal. The atoms with lines are numbered, and the rest of the species and the slab's nearest atoms follow.", "cell_ang": [[10.179, 0.0, 0.0], [0.0, 11.095, 0.0], [0.0, 0.0, 20.0]], "atoms": ["Si1 0.00 0.00 0.00", "Ni2 1.38 -0.09 -1.79", "Si3 -2.09 -1.78 -1.86", "Ni4 3.83 0.60 -1.99", "Ni5 -1.11 0.45 -2.01", "H -0.23 1.13 0.94", "H -0.31 -1.25 0.74", "Si 2.61 0.51 0.00", "H 2.43 1.82 0.70", "H 3.22 -0.42 0.99", "H -1.81 -2.43 -0.55", "Si 2.27 0.75 -3.69", "Ni -3.79 -0.26 -1.99", "Si -0.14 -1.14 -3.37", "Si 3.00 -1.76 -1.84", "Si 5.70 1.98 -1.99", "Si -2.78 0.73 -3.64", "Ni -3.66 -2.72 -3.34", "Si 0.53 2.14 -2.09", "Ni -1.08 -3.33 -3.43", "Si 4.85 -1.13 -3.37", "H 3.42 -2.32 -0.53", "Ni 4.01 2.19 -3.95", "Ni -1.08 2.18 -3.91", "Si 3.22 3.09 -2.01", "Si -1.92 3.11 -1.97", "Ni 1.46 -2.74 -3.34", "Ni -1.18 -0.02 -5.18", "Ni 3.90 -0.02 -5.20", "Si -2.04 -2.20 -5.18", "Ni 1.37 -0.69 -5.24", "Si -2.71 -4.94 -3.42"]}, "run_times": ["the ground state of a slab in VASP, in PBEsol and then RPBE and then r²SCAN (88 atoms): 1,334 s on 16 vCPUs (AMD EPYC).", "a core hole of a slab in VASP, in PBEsol and then RPBE and then r²SCAN, 5 runs (88 atoms): 1,043 to 2,039 s each on 16 vCPUs (AMD EPYC, Intel Xeon)."]}